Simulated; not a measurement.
{"formula": "SrCa2ZnN", "space_group": "P4/mmm", "property": "electric field gradients and quadrupole couplings", "method": {"name": "r²SCAN+rVV10", "program": "dft", "known_error": "In our tests on 74 crystals, none a known magnet or with a U, 83 quadrupole couplings lay typically 10% from the measured ones, but small ones can be far off, and in four salts with nearly degenerate d orbitals Fe's Mössbauer splittings were mostly 1.6 to 3 times too large."}, "notes": ["The gradients are for atoms at rest. Vzz is the tensor's principal value of largest size. A coupling is the size of eQVzz/h, for the isotope's tabulated quadrupole moment Q (Stone, IAEA, INDC(NDS)-0833, 2021).", "The gradients are those of the magnetic state, whose order, uneven filling of the orbitals or slight distortion can give a site a gradient or an asymmetry that the structure's symmetry forbids. Where it makes a site's atoms differ, the largest is given. An NQR line leaves out the hyperfine field of that order, which would split it."], "caution": "Some of these results are doubtful; see the notes after them.", "values": {"sites": {"Sr": {"Vzz_1e21_V_per_m2": -17.0, "asymmetry": 0.0, "isotope": "87Sr", "quadrupole_coupling_size_MHz": 125, "highest_NQR_line_MHz": 20.9}, "Ca": {"Vzz_1e21_V_per_m2": -9.97, "asymmetry": 0.01, "isotope": "43Ca", "quadrupole_coupling_size_MHz": 9.84, "highest_NQR_line_MHz": 2.11}, "Zn": {"Vzz_1e21_V_per_m2": 1.26, "asymmetry": 0.0, "isotope": "67Zn", "quadrupole_coupling_size_MHz": 3.72, "highest_NQR_line_MHz": 1.12}, "N": {"Vzz_1e21_V_per_m2": -0.44, "asymmetry": 0.0, "Vzz_axis": "along c (towards a neighbouring Sr)", "isotope": "14N", "quadrupole_coupling_size_MHz": 0.219, "highest_NQR_line_MHz": 0.164}}}, "structure": {"cell": {"a": 4.875, "c": 5.2}, "sites": [["Sr", "1a", 0, 0, 0], ["Ca", "2e", 0, 0.5, 0.5], ["Zn", "1c", 0.5, 0.5, 0], ["N", "1b", 0, 0, 0.5]], "relaxed_in": "r²SCAN+rVV10", "starting_structure": "a calculated one from the Alexandria database"}, "ground_state": {"method": "r²SCAN+rVV10", "program": "dft", "energy_above_hull_meV_per_atom": 85, "magnetic_order": "antiferromagnetic"}, "notes_on_the_results": {"notes": ["By Löwdin's projections, N's p orbital along the axis of Vzz holds 1.46 electrons, and the two across it 1.44 each on average. These counts move charge from anions to cations, so they compare only between sites with like neighbours, and to about 0.03 electron. In our tests an imbalance of under 0.2 electron followed the gradient poorly.", "At Sr, Ca and Zn, a coarser mesh of k-points may change the gradient by up to a quarter, or by 0.04 × 10²¹ V/m² where it is small.", "The remaining notes are on the crystal's structure and ground state.", "Only some starts reach its moments, and DFT often gives such a metal moments that the real one lacks, so this one's may not be real.", "The ground state's bands, in r²SCAN+rVV10, touch or overlap only slightly, and that functional can close a real gap."]}, "run_times": {"this_property": ["r²SCAN+rVV10 single point with electric field gradients, 2 runs (10 atoms, spin-polarised): 54 s (1,600 k-points) and 56 s (9×9×9 k-mesh) on 16 vCPUs (Intel Xeon).", "r²SCAN+rVV10 single point (10 atoms, 7×7×7 k-mesh, spin-polarised): 47 s on 16 vCPUs (Intel Xeon).", "Together these used 42 vCPU-minutes."]}}